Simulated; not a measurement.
{"formula": "YbBr2", "space_group": "Pnnm", "property": "spin–orbit splittings at the band edges", "method": {"name": "r²SCAN with spin–orbit coupling", "program": "dft", "known_error": "In our tests on 11 semiconductors with no atom heavier than tellurium, r²SCAN's split-off energies were typically 5% under the measured ones (in Carrier and Wei, arXiv:cond-mat/0403409), while its gaps are usually too narrow, and its spin splittings have had only one test against measurement (Sakano et al., arXiv:1205.3005)."}, "notes": ["The bands, and so the gap, were made self-consistent with spin–orbit coupling, with no atom moved.", "The crystal has an inversion, which with time reversal keeps every level twofold, so no band's spins are split.", "The remaining notes are on the crystal's structure and ground state.", "r²SCAN binds trivalent Yb too weakly, by about 0.6 eV for each Yb atom beyond its usual error, and divalent YbCl₂ by 0.4, in our tests against measurement.", "r²SCAN puts ytterbium's filled 4f states too high, so the real gap may be much wider than r²SCAN's.", "With spin–orbit coupling a gap in r²SCAN+rVV10 is usually too narrow, so it needn't be nearer the real one than the gap without."], "structure": {"cell": {"a": 6.481, "b": 6.925, "c": 4.243}, "sites": [["Yb", "2a", 0, 0, 0], ["Br", "4g", 0.2519, 0.3437, 0]], "relaxed_in": "r²SCAN+rVV10", "starting_structure": "a calculated one from the Materials Project"}, "values": {"r²SCAN_gap_without_the_coupling_eV": 1.05, "r²SCAN_gap_with_the_coupling_eV": 0.49, "valence_top_at": "Γ", "conduction_bottom_at": "Γ", "valence_spin_splitting_meV": 0, "valence_spin_splitting_coefficient_α_eV_Å": 0, "conduction_spin_splitting_meV": 0, "conduction_spin_splitting_coefficient_α_eV_Å": 0}, "ground_state": {"method": "r²SCAN+rVV10", "program": "dft", "energy_above_hull_meV_per_atom": 16, "magnetic_order": "none"}, "notes_on_the_results": {"notes": ["Without the coupling, neither edge is a threefold level that lies clear of the other bands, so no split-off energy is given.", "The remaining notes are on the crystal's structure and ground state.", "The crystal lies 16 meV per atom above another structure of this formula, one built by analogy with a form of YbI₂, in space group P-3m1."]}, "run_times": {"this_property": ["r²SCAN single point, 2 runs (6 atoms): 6 s (54 k-points) and 10 s (192 k-points) on 4 vCPUs (AMD EPYC).", "r²SCAN single point with band energies, 2 runs (6 atoms, 54 k-points): 7 s (bands at 4 k-points) and 10 s (bands at 87 k-points) on 4 vCPUs (AMD EPYC).", "r²SCAN+SOC single point with band energies (6 atoms, 54 k-points, with a search for the band edges over many further k-points): 8 s on 16 vCPUs (AMD EPYC).", "Together these used 4.3 vCPU-minutes."]}}